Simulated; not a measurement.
{"formula": "CsNaRhCl6", "space_group": "P312", "property": "orbital make-up of the electronic states", "method": {"name": "r²SCAN+rVV10, with Löwdin's projections of the states", "program": "our DFT code", "known_error": "In our tests on 61 crystals, our DFT code and VASP agreed within 0.05 eV on a centre and 1 point on a share nine times in ten, but another choice of orbitals often changes a share by 10 to 60% of itself, and typically moves a centre by 0.1 eV, or by 0.3 for an early metal's d and 0.7 for a metal's p."}, "notes": ["Our DFT code projects the states on free atoms' orbitals, made orthogonal by Löwdin's method, and our own script averages over energy, so counts and shares are approximate.", "A shell's centre is the mean energy of the middle 80% of its filled states, over all its element's atoms, and its marks are the means around their 10% and 90% points. Its count includes its share of the bonds, so a formally empty shell has one too.", "Energies are from the valence-band top, and states are counted down to −12 eV, or −17 for Cs 5p and Cl 3p. A shell may have gaps between its marks, so its centre is a mean and needn't be a level. Weight in a distant band can pull a mark far out, and the centre too.", "The shares of the highest filled and the lowest empty state are means over any states that are degenerate with them. Those within 0.3 eV can differ, since a flatter band nearby can outweigh that state.", "The rest of the states lies in shells that aren't named, such as most elements' outer s, or in no orbital, as between the atoms. Most metals' empty p shells aren't projected on, so their neighbours' counts and shares take in part of that weight.", "The empty d shell of Cs isn't projected on, so the other atoms' shares take in part of that weight.", "These states are calculated without spin–orbit coupling, which would split Cs 5p.", "The remaining notes are on the crystal's structure and ground state.", "Without a U, the gap in r²SCAN+rVV10 of a compound with moments on an open d shell can be several times too narrow.", "r²SCAN+rVV10 can choose the wrong magnetic order, or give one to a crystal that really has none."], "caution": "The crystal's structure or ground state is in some doubt; see the notes after the results.", "values": {"filled_shells": {"Cs 5p": {"electrons_per_atom": 6.0, "centre_eV": -6.57, "lower_mark_eV": -6.6, "upper_mark_eV": -6.2}, "Rh 4d": {"electrons_per_atom": 7.3, "centre_eV": -2.92, "lower_mark_eV": -4.4, "upper_mark_eV": -0.2}, "Cl 3p": {"electrons_per_atom": 5.4, "centre_eV": -1.83, "lower_mark_eV": -4.0, "upper_mark_eV": -0.6}}, "shares_within_0.3_eV_of_the_valence_band_top_percent": {"Cl 3p": 51, "Rh 4d": 48, "the rest": 2}, "shares_within_0.3_eV_of_the_conduction_band_bottom_percent": {"Rh 4d": 57, "Cl 3p": 42, "the rest": 2}, "shares_of_the_highest_filled_state_percent": {"Cl 3p": 52, "Rh 4d": 47, "the rest": 1}, "shares_of_the_lowest_empty_state_percent": {"Rh 4d": 62, "Cl 3p": 34, "the rest": 3}}, "structure": {"cell": {"a": 6.677, "c": 7.472}, "sites": [["Cs", "1a", 0, 0, 0], ["Na", "1d", "1/3", "2/3", 0.5], ["Rh", "1f", "2/3", "1/3", 0.5], ["Cl", "6l", 0.3848, 0.0469, 0.6798]], "relaxed_in": "r²SCAN+rVV10", "starting_structure": "a calculated one from the Alexandria database"}, "ground_state": {"method": "r²SCAN+rVV10", "program": "our DFT code", "energy_above_hull_meV_per_atom": 104, "magnetic_order": "antiferromagnetic", "kind_of_order_is_decided_in_this_method": false}, "notes_on_the_results": {"notes": ["The highest energy at which Cs 5p holds most of the states is −6.47 eV, and the next band begins 1.95 eV above that.", "The remaining notes are on the crystal's structure and ground state.", "The magnetic order is undecided, since the lowest states are too close to rank with confidence.", "The Rh ions lie on a symmetry axis and, by a rough count from the net moment, may have their d level partly filled. Uniform strains that split it led to no clearly lower state, but no run started from a Jahn–Teller distortion that alternates from ion to ion. So r²SCAN+rVV10 could have missed a gap that needs such a distortion, or an order of the orbitals or charges.", "The ground state leaves out spin–orbit coupling, which is strong on Rh, and can change or remove the moments, and with them the order and any gap."]}, "run_times": {"this_property": ["Our DFT code, r²SCAN+rVV10 single point with density of states (18 atoms, 108 k-points, 400-point k-mesh for the density of states, spin-polarised): 3.2 min on 16 vCPUs (Intel Xeon)."]}}